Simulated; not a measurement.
{"formula": "Ga2AlN3", "space_group": "Imm2", "property": "Seebeck coefficient against doping and temperature", "of": {"carriers": "holes"}, "method": {"name": "Boltzmann equation at a constant relaxation time, on r²SCAN's bands with spin–orbit coupling", "program": "The DFT code and BoltzTraP2 26.3.1"}, "notes": ["BoltzTraP2 interpolated the bands from 536 k-points that symmetry leaves distinct, and misses further points near the edges by about 1 meV.", "Each mass is that of one parabolic band with as many holes and the same conductivity or Seebeck coefficient.", "The values without an axis are for grains of all orientations side by side.", "While one sign of carrier conducts, the coefficient depends on how the relaxation time changes with energy, and not on its length. The second set of values has scattering in proportion to the density of states, which in doped crystals missed measurements by more, nearly always falling short, and sometimes had the wrong sign.", "Doping only moves the Fermi level in the static crystal's bands, which is crude at 10²¹ per cm³. Phonon drag and polarons are left out, and whether the crystal can be so doped or so heated isn't calculated.", "The remaining notes are on the crystal's structure and ground state.", "The gap in r²SCAN is typically 20 to 30% too narrow, by our tests."], "caution": "Some of these results are doubtful; see the notes after them.", "structure": {"cell": {"a": 3.151, "b": 9.453, "c": 4.451}, "sites": [["Ga", "4d", 0, 0.3341, 0], ["Al", "2a", 0, 0, 0.0011], ["N", "2b", 0, 0.5, 0.7377], ["N", "4d", 0, 0.1627, 0.7565]], "relaxed_in": "r²SCAN", "starting_structure": "a calculated one from the Alexandria database"}, "values": {"net_doping_per_cm3": [1e+18, 1e+19, 1e+20, 1e+21], "seebeck_coefficient_microvolt_per_K": {"300 K": [618, 422, 243, 104], "600 K": [742, 544, 348, 169], "900 K": [798, 600, 402, 213]}, "seebeck_coefficient_with_scattering_by_density_of_states_microvolt_per_K": {"300 K": [504, 310, 141, 67], "600 K": [650, 453, 264, 122], "900 K": [728, 530, 335, 164]}, "seebeck_coefficient_by_axis_microvolt_per_K": {"a": {"300 K": [589, 393, 217, 98], "600 K": [723, 526, 332, 161], "900 K": [785, 587, 390, 203]}, "b": {"300 K": [699, 500, 298, 114], "600 K": [771, 573, 374, 181], "900 K": [816, 618, 420, 225]}, "c": {"300 K": [637, 441, 257, 104], "600 K": [748, 550, 354, 171], "900 K": [802, 604, 406, 215]}}, "conductivity_over_relaxation_time_1e18_per_ohm_m_s": {"300 K": [0.027, 0.27, 2.6, 24], "600 K": [0.025, 0.25, 2.5, 24], "900 K": [0.024, 0.24, 2.4, 23]}, "conductivity_over_relaxation_time_by_axis_1e18_per_ohm_m_s": {"a": {"300 K": [0.047, 0.46, 4.1, 32], "600 K": [0.035, 0.35, 3.4, 31], "900 K": [0.032, 0.31, 3.1, 30]}, "b": {"300 K": [0.012, 0.12, 1.4, 18], "600 K": [0.016, 0.16, 1.7, 18], "900 K": [0.018, 0.18, 1.8, 18]}, "c": {"300 K": [0.022, 0.22, 2.2, 23], "600 K": [0.023, 0.23, 2.3, 23], "900 K": [0.022, 0.22, 2.2, 22]}}, "fermi_level_below_the_valence_band_top_eV": {"300 K": [-0.11, -0.05, 0.02, 0.12], "600 K": [-0.3, -0.18, -0.05, 0.1], "900 K": [-0.5, -0.32, -0.14, 0.06]}, "conductivity_mass_in_electron_masses": {"300 K": [1.0, 1.0, 1.1, 1.2], "600 K": [1.1, 1.1, 1.1, 1.2], "900 K": [1.2, 1.2, 1.2, 1.2]}, "seebeck_mass_in_electron_masses": {"300 K": [2.6, 2.7, 3.0, 3.8], "600 K": [3.4, 3.4, 3.5, 3.6], "900 K": [3.5, 3.5, 3.5, 3.6]}, "highest_power_factor_over_relaxation_time_1e10_W_per_m_K2_s": {"300 K": 26, "600 K": 68, "900 K": 110}, "doping_at_that_power_factor_per_cm3": {"300 K": 9e+20, "600 K": 1e+21, "900 K": 1e+21}, "seebeck_coefficient_at_that_power_factor_microvolt_per_K": {"300 K": 112, "600 K": 169, "900 K": 213}, "gap_of_these_bands_eV": 2.96}, "ground_state": {"method": "r²SCAN", "program": "dft", "energy_above_hull_meV_per_atom": 13, "magnetic_order": "none"}, "notes_on_the_results": {"notes": ["The bands have a gap of 2.96 eV, against a gap of 2.96 eV without spin–orbit coupling.", "Within 0.3 eV of their top, the valence bands have maxima at Γ (one valley), at Γ (one valley, 0.04 eV lower) and at Γ (one valley, 0.08 eV lower).", "The highest power factor is sought among the dopings of 10¹⁷ to 10²¹ per cm³ that give the coefficient the carriers' own sign, and leave the Fermi level within 0.5 eV of the gap. At 600 and 900 K it is still rising at one of those limits."], "on_the_method": {"known_error": "In our only tests with gaps over 1 eV in r²SCAN, on three oxides and TiCoSb, whose gaps reach 2.2 eV, it fell short of all 14 measured coefficients, typically by a third."}}, "run_times": {"this_property": ["r²SCAN+SOC single point with band energies, 3 runs (6 atoms, 135 k-points): from 7 s (bands at 98 k-points) to 14 s (bands at 199 k-points) on 16 vCPUs (AMD EPYC), summing to 32 s.", "r²SCAN+SOC single point with band energies (6 atoms, 135 k-points, bands at 9 k-points): 9 s on 4 vCPUs (AMD EPYC).", "BoltzTraP2, band interpolation and Boltzmann transport (6 atoms, 10 bands, 536 irreducible k-points): 33 s on 4 vCPUs (Intel Xeon).", "BoltzTraP2, band interpolation and search for valleys (6 atoms, 10 bands, 536 irreducible k-points): 31 s on 4 vCPUs (Intel Xeon).", "Together these used 13 vCPU-minutes."]}}